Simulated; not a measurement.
{"formula": "La2FeAlO6", "space_group": "R-3", "property": "surface energy and band edges", "of": {"face": "(1 1 -2 0)", "termination": "O, with O at 0.08 Å and O at 0.96 Å beneath it as cut"}, "method": {"name": "r²SCAN+U (U = 2.5 eV on Fe) on a slab, with HSE06 for the band edges that are marked so", "program": "dft", "known_error": "Magnets with a gap are untested, and on ten faces of other crystals ionisation energies were on average 0.8 eV too low in r²SCAN and 0.4 eV off in HSE06, and up to 1.7 and 1.1 too low. No slab in those tests had a U."}, "notes": ["The slab was started in the crystal's magnetic order, and no other was tried at the face.", "The band edges are the crystal's own, and leave out the face's states in the gap.", "The moments are sizes, for each element's outermost atoms, however deep those lie. Each is within a sphere whose radius is about 0.4 of its atom's shortest bond, so a change in that bond at the face changes the value by that alone.", "The cut breaks 28.5 La–O (2.44 to 3.05 Å), 4.7 Al–O (1.91 Å) and 4.7 Fe–O (2.01 Å) bonds per nm², for the two new faces together.", "With a U, the d or f electrons at a face may have several states, and no other was sought.", "The slab is bare and stoichiometric. A learned potential (PET-OMat) chose its cut and starting positions, from which r²SCAN+U relaxed it, with its middle held. A reconstruction may have been missed.", "The remaining notes are on the crystal's structure and ground state.", "In our tests on oxides, the gap in r²SCAN with a U missed measured ones by 0.5 eV on average, and was about as often too wide as too narrow.", "r²SCAN+U can choose the wrong magnetic order, or give one to a crystal that really has none."], "caution": "Some of these results are doubtful; see the notes after them.", "structure": {"cell": {"a": 5.491, "c": 13.294}, "sites": [["La", "6c", 0, 0, 0.2504], ["Fe", "3a", 0, 0, 0], ["Al", "3b", 0, 0, 0.5], ["O", "18f", 0.01, 0.4496, 0.2481]], "relaxed_in": "r²SCAN+U (U = 2.5 eV on Fe)", "starting_structure": "a calculated one, made by putting other elements into a structure from the Materials Project or the Crystallography Open Database and relaxing it with the learned potential PET-OMat", "slab": {"atoms": 60, "thickness_A": 16.5, "surface_cell": {"a": 5.45, "b": 7.74, "gamma": 89.4}}}, "values": {"surface_energy_J_per_m2": 1.31, "ionisation_energy_eV": 6.23, "electron_affinity_eV": 3.55, "ionisation_energy_hse06_eV": 6.94, "electron_affinity_hse06_eV": 3.22, "gap_at_face_eV": 2.47, "filled_surface_states_above_valence_top_eV": 0.2, "tensile_surface_stress_averaged_over_directions_N_per_m": 1.5, "outer_atoms_move_out_from_slab_middle_A": {"O": -0.25}, "moment_within_spheres_of_topmost_atoms_μB": {"Fe": 3.81}, "their_moment_within_spheres_in_the_crystal_μB": {"Fe": 4.0}}, "ground_state": {"method": "r²SCAN+U", "program": "dft", "energy_above_hull_meV_per_atom": 21, "magnetic_order": "antiferromagnetic"}, "notes_on_the_results": {"notes": ["The surface stress isn't converged with thickness: a thinner slab gives 0.8 N/m."]}, "run_times": {"this_property": ["The learned potential PET-OMat, first guess at the structure, which DFT may not use (20 atoms): 8 s on 4 vCPUs (Intel Xeon).", "The learned potential PET-OMat, screening and relaxations of candidate slabs, 4 runs: from 1.9 min (at most 96 atoms, 1 face) to 11 min (at most 200 atoms, 7 faces) on 16 vCPUs (AMD EPYC), summing to 19 min.", "r²SCAN+U relaxation in a fixed cell, 6 runs (spin-polarised, cell with vacuum): from 43 s (40 atoms, 9 k-points, 7 steps) to 5.3 min (100 atoms, 6 k-points, 8 steps) on 16 vCPUs, summing to 16 min.", "r²SCAN+U single point, 12 runs (spin-polarised): from 9 s (20 atoms, 60 k-points) to 4.2 min (100 atoms, 12 k-points, cell with vacuum) on 16 vCPUs, summing to 11 min.", "r²SCAN+U single point with band energies, 4 runs (spin-polarised): from 17 s (20 atoms, 32 k-points, bands at 1 k-point) to 5.0 min (100 atoms, 12 k-points, bands at 22 k-points, cell with vacuum) on 16 vCPUs, summing to 11 min.", "HSE06 single point with band energies (20 atoms, 32 k-points, bands at 1 k-point, spin-polarised): 51 s on 16 vCPUs (AMD EPYC).", "HSE06 single point, 3 runs (6 k-points, spin-polarised, cell with vacuum): from 66 s (40 atoms) to 7.5 min (60 atoms) on 16 vCPUs, summing to 11 min.", "Together these used 18 vCPU-hours.", "These runs were for 3 cuts of its faces together."]}}